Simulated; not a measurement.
{"formula": "MnTaTe5", "space_group": "Cmcm", "property": "band gap", "method": {"name": "HSE06, without phonons or spin–orbit coupling", "program": "dft", "known_error": "In our tests HSE06 left no gap in two magnets that are measured to have one of about 1 eV or more."}, "notes": ["The calculation keeps the crystal's symmetry, so it could miss a gap that needs orbitals or charges to order, or atoms to pair.", "The remaining notes are on the crystal's structure and ground state.", "A non-collinear magnetic order, of which none was calculated, may be lower.", "r²SCAN+rVV10 can give a metal moments that are too large, or that the real one lacks, and can choose the wrong order."], "structure": {"cell": {"a": 3.706, "b": 13.673, "c": 15.487}, "sites": [["Mn", "4a", 0, 0, 0], ["Ta", "4c", 0, 0.4881, 0.25], ["Te", "4c", 0, 0.8325, 0.25], ["Te", "8f", 0, 0.1, 0.148], ["Te", "8f", 0, 0.3863, 0.0786]], "relaxed_in": "r²SCAN+rVV10", "starting_structure": "a guess, made by putting other elements into another crystal's structure, and relaxing or resizing it with learned potentials"}, "values": {"band_gap_eV": 0.0}, "ground_state": {"method": "r²SCAN+rVV10", "program": "dft", "energy_above_hull_meV_per_atom": 22, "band_gap_eV": 0.0, "band_gap_with_spin_orbit_eV": 0.0, "magnetic_order": "antiferromagnetic"}, "run_times": {"this_property": ["HSE06 single point with band energies, 2 runs (28 atoms, 12 k-points, bands at 9 k-points, spin-polarised): 2.3 to 8.6 min each on 32 vCPUs.", "PBEsol+U single point, 2 runs (28 atoms, 4 k-points, spin-polarised): 19 to 25 s each on 4 vCPUs (AMD EPYC).", "PBEsol+U search for the lowest filling of the orbitals (28 atoms, 4 k-points, spin-polarised, light settings): 29 s on 4 vCPUs (AMD EPYC).", "Together these used 5.9 vCPU-hours."]}}